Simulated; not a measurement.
{"formula": "Bi3CrO7", "space_group": "C222_1", "property": "band gap and magnetic moments under pressure", "method": {"name": "r²SCAN+U (U = 1 eV on Cr), from cells of slightly less and more volume with the shape and atoms relaxed, at 0 K", "program": "dft", "known_error": "In our tests of r²SCAN on nine mostly stiff crystals without moments, the gap's dE/d ln V was on average 1.0 eV from the measured one and its dE/dP 7 meV per GPa, though a soft crystal's error per GPa can be many times that, and those tests say nothing of a magnet's slopes."}, "notes": ["The slopes leave out spin–orbit coupling, which can change them.", "The remaining notes are on the crystal's structure and ground state.", "r²SCAN+U can choose the wrong magnetic order, or give one to a crystal that really has none."], "caution": "Some of these results are doubtful; see the notes after them.", "values": {"gap_slope_with_pressure_meV_per_GPa": -7.5, "gap_slope_with_log_volume_eV": 1.02, "least_direct_gap_slope_with_log_volume_eV": -0.4, "log_moment_slope_with_log_volume": 0.08, "hydrostatic_bulk_modulus_GPa": 136}, "structure": {"cell": {"a": 7.691, "b": 10.467, "c": 7.369}, "sites": [["Bi", "4a", 0.0431, 0, 0], ["Bi", "8c", 0.232, 0.2688, 0.7603], ["Cr", "4a", 0.5035, 0, 0], ["O", "4b", 0, 0.1425, 0.25], ["O", "4b", 0, 0.5567, 0.25], ["O", "4b", 0, 0.8562, 0.25], ["O", "8c", 0.1789, 0.3702, 0.0391], ["O", "8c", 0.1985, 0.3797, 0.4648]], "relaxed_in": "r²SCAN+U (U = 1 eV on Cr)", "starting_structure": "a calculated one from the Alexandria database"}, "ground_state": {"method": "r²SCAN+U", "program": "dft", "energy_above_hull_meV_per_atom": 119, "band_gap_eV": 0.17, "band_gap_with_spin_orbit_eV": 0.14, "magnetic_order": "antiferromagnetic"}, "notes_on_the_results": {"notes": ["With 1% less and more volume (steps of 0.01 in ln V), and the shape and atoms relaxed, in the same magnetic order, the pressure changes by +1.40 and −1.32 GPa, which is a bulk modulus of 136 GPa. Each 1% of volume changes a by 0.40%, b by 0.37% and c by 0.23%.", "The r²SCAN+U gap changes by −10 meV when squeezed and by +11 meV when stretched, so dE/d ln V is 1.02 eV and dE/dP is −7.5 meV per GPa.", "The least direct gap changes by +3 meV when squeezed and by −5 meV when stretched, so its dE/d ln V is −0.40 eV and its dE/dP is 2.9 meV per GPa.", "The integral of the spin density's size, which is 0.34 μB per atom, changes by −0.11% when squeezed and by +0.05% when stretched, so d ln m/d ln V is 0.08.", "A slope of under 1 eV in the volume is within the method's error, so even its sign is unsure.", "The remaining notes are on the crystal's structure and ground state.", "In its magnetic order, a distortion shifts atoms by up to 0.06 Å, which is averaged out in the structure that is given.", "The ground state's band edges weren't searched for again with spin–orbit coupling, so its gap with that may be too wide.", "In our tests on oxides of tetravalent or pentavalent Cr, so narrow a gap in r²SCAN with a U was typically a quarter of HSE06's. So it may be several times too narrow, though the only one that we could set against measurement was too wide."]}, "run_times": {"this_property": ["r²SCAN+U relaxation in a fixed cell, 7 runs (44 atoms, 75 k-points, spin-polarised): from 1.7 min (1 step) to 7.3 min (8 steps) on 16 vCPUs (AMD EPYC), summing to 33 min.", "r²SCAN+U single point with band energies, 3 runs (44 atoms, 75 k-points, spin-polarised): from 2.8 min to 5.4 min (both of those: bands at 105 k-points) on 16 vCPUs, summing to 13 min.", "Together these used 12 vCPU-hours."]}}